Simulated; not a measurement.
{"formula": "K2ScUTe4", "space_group": "P2/m", "property": "a calculation that gave no result", "of": {"calculation": "an absorption spectrum", "settings": {"gap": "HSE06", "wavelength": 589, "thickness": 500}}, "method": {"name": "an absorption spectrum, for the crystal as relaxed in r²SCAN+rVV10", "program": "dft"}, "notes": ["The remaining notes are on the crystal's structure and ground state.", "A partly filled 5f shell has several states in r²SCAN, and a calculation can end in one that is up to 0.1 eV per atom above the lowest, with another gap and another ranking of the magnetic orders.", "The ground state's moments on uranium are the spins alone, without the orbital moments that spin–orbit coupling brings. The real moments on uranium, and their order, may be quite different, or they may vanish.", "With spin–orbit coupling a gap in r²SCAN+rVV10 is usually too narrow, so it needn't be nearer the real one than the gap without.", "r²SCAN+rVV10 can choose the wrong magnetic order, or give one to a crystal that really has none."], "caution": "The crystal's structure or ground state is in some doubt; see the notes after the results.", "structure": {"cell": {"a": 7.707, "b": 4.432, "c": 8.486, "beta": 107.44}, "sites": [["K", "1a", 0, 0, 0], ["K", "1e", 0.5, 0.5, 0], ["Sc", "1f", 0, 0.5, 0.5], ["U", "1g", 0.5, 0, 0.5], ["Te", "2m", 0.2195, 0, 0.7044], ["Te", "2n", 0.2455, 0.5, 0.2868]], "relaxed_in": "r²SCAN+rVV10", "starting_structure": "a calculated one from the Alexandria database"}, "ground_state": {"method": "r²SCAN+rVV10", "program": "dft", "energy_above_hull_meV_per_atom": 17, "magnetic_order": "antiferromagnetic"}, "notes_on_the_results": {"notes": ["The electrons settled in another state when the spectrum was calculated.", "The remaining notes are on the crystal's structure and ground state.", "In r²SCAN+rVV10, a gap as narrow as this crystal's is often half the real one, or less."]}, "run_times": {"this_calculation": ["r²SCAN+rVV10 single point with independent-particle optics (16 atoms, 160 k-points, 1 k-point for the optics, 56 empty bands, spin-polarised): 5.2 min on 16 vCPUs (Intel Xeon)."]}}